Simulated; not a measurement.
{"formula": "Cu2MnSnSe2S2", "space_group": "C2", "property": "band gap and magnetic moments under pressure", "method": {"name": "r²SCAN, from cells of slightly less and more volume with the shape and atoms relaxed, at 0 K", "program": "dft", "known_error": "In our tests of r²SCAN on nine mostly stiff crystals without moments, the gap's dE/d ln V was on average 1.0 eV from the measured one and its dE/dP 7 meV per GPa, though a soft crystal's error per GPa can be many times that, and those tests say nothing of a magnet's slopes."}, "notes": ["The slopes leave out spin–orbit coupling, which can change them.", "The remaining notes are on the crystal's structure and ground state.", "r²SCAN can choose the wrong magnetic order, or give one to a crystal that really has none."], "caution": "The crystal's structure or ground state is in some doubt; see the notes after the results.", "structure": {"cell": {"a": 12.428, "b": 5.614, "c": 5.63, "beta": 116.69}, "sites": [["Cu", "4c", 0.2503, 0, 0.2788], ["Mn", "2a", 0, 0.4815, 0], ["Sn", "2b", 0, 0.0066, 0.5], ["Se", "4c", 0.138, 0.746, 0.8919], ["S", "4c", 0.1333, 0.2512, 0.3821]], "relaxed_in": "r²SCAN", "starting_structure": "a calculated one from the Open Quantum Materials Database"}, "values": {"gap_slope_with_pressure_meV_per_GPa": 30.1, "gap_slope_with_log_volume_eV": -1.99, "least_direct_gap_slope_with_log_volume_eV": -1.99, "log_moment_slope_with_log_volume": 0.1, "hydrostatic_bulk_modulus_GPa": 66.1}, "ground_state": {"method": "r²SCAN", "program": "dft", "energy_above_hull_meV_per_atom": 25, "band_gap_eV": 0.35, "band_gap_with_spin_orbit_eV": 0.34, "magnetic_order": "antiferromagnetic"}, "notes_on_the_results": {"notes": ["With 1% less and more volume (steps of 0.01 in ln V), and the shape and atoms relaxed, in the same magnetic order, the pressure changes by +0.68 and −0.65 GPa, which is a bulk modulus of 66.1 GPa. Each 1% of volume changes a by 0.34%, b by 0.33% and c by 0.34%, and the angles too.", "The r²SCAN gap changes by +20 meV when squeezed and by −20 meV when stretched, so dE/d ln V is −1.99 eV and dE/dP is 30.1 meV per GPa.", "The gap stays direct, so the least direct gap has nearly the same slope.", "The integral of the spin density's size, which is 0.61 μB per atom, changes by −0.11% when squeezed and by +0.10% when stretched, so d ln m/d ln V is 0.10.", "The remaining notes are on the crystal's structure and ground state.", "Without a U, the gap in r²SCAN of a compound with moments on an open d shell can be several times too narrow."]}, "run_times": {"this_property": ["r²SCAN relaxation in a fixed cell, 7 runs (16 atoms, 120 k-points, spin-polarised): from 26 s (1 step) to 68 s (5 steps) on 16 vCPUs (AMD EPYC), summing to 5.2 min.", "r²SCAN single point with band energies, 3 runs (16 atoms, 120 k-points, bands at 40 k-points, spin-polarised): 24 to 31 s each on 16 vCPUs (AMD EPYC), summing to 80 s.", "Together these used 1.8 vCPU-hours."]}}